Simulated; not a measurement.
{"formula": "Th2Al2Se", "space_group": "R-3m", "property": "relaxed structure and formation energy", "method": {"name": "r²SCAN+rVV10", "program": "our DFT code"}, "notes": ["A learned potential took the relaxation's first steps, and DFT finished it. No distortion of lower symmetry was looked for, except any that an order of spins or orbitals brings, so the crystal may be unstable against one.", "The values with spin–orbit coupling rest on a further run, with no atom moved. All the others leave it out. In our tests on ThN and ThTe, the coupling raised the formation energy by 0.01 eV per atom in our DFT code, but by 0.06 and 0.03 in VASP.", "The hull is built from a list of measured and predicted phases of these elements, in the same method. Most of those were relaxed by a learned potential and then loosely by DFT, which in a few left the potential's cell as it was.", "In our tests the cohesive energies of Th to Cm missed by up to 1 eV per atom.", "The states at the Fermi level are averaged over about 0.1 eV.", "The formation energy is relative to fcc Th, fcc Al and trigonal Se.", "Our list of phases has no other structure of this formula, so none was compared.", "Thorium has no stable isotope, so this crystal is radioactive."], "structure": {"cell": {"a": 4.278, "c": 23.446}, "sites": [["Th", "6c", 0, 0, 0.4117], ["Al", "6c", 0, 0, 0.1695], ["Se", "3a", 0, 0, 0]], "relaxed_in": "r²SCAN+rVV10", "before_relaxation": {"source": "a guess, made by putting other elements into another crystal's structure, and relaxing or resizing it with learned potentials", "space_group": "R-3m", "cell": {"a": 4.272, "c": 23.973}, "sites": [["Th", "6c", 0, 0, 0.4123], ["Al", "6c", 0, 0, 0.1701], ["Se", "3a", 0, 0, 0]]}}, "values": {"formation_energy_eV_per_atom": -0.993, "energy_above_hull_meV_per_atom": 0, "cohesive_energy_eV_per_atom": 5.57, "band_gap_eV": 0.0, "states_at_fermi_level_per_eV_per_atom": 0.4, "unenhanced_sommerfeld_coefficient_mJ_per_K2_per_mol_of_atoms": 0.94, "density_g_per_cm3": 8.0, "volume_Å3_per_atom": 24.77, "magnetic_order": "none", "formation_energy_with_spin_orbit_eV_per_atom": -0.994, "band_gap_with_spin_orbit_eV": 0.0, "states_at_fermi_level_with_spin_orbit_per_eV_per_atom": 0.4, "dimensions_of_bonding": 3, "is_polar": false, "nearest_neighbours_Å": {"Al–Al": 2.47, "Th–Se": 3.08}, "neighbours": {"Th": "3 Se at 3.08 Å and 6 Al (3 at 3.18 and 3 at 3.27 Å)", "Al": "3 Al at 2.47 Å and 6 Th (3 at 3.18 and 3 at 3.27 Å)", "Se": "6 Th at 3.08 Å [SeTh₆ octahedron]"}, "lowest_mixture_of_other_formulas": [{"formula": "ThAl2", "space_group": "P6/mmm", "share_of_atoms": 0.6, "formation_energy_eV_per_atom": -0.486, "structure_is_from": "the Materials Project"}, {"formula": "ThSe", "space_group": "P4/nmm", "share_of_atoms": 0.4, "formation_energy_eV_per_atom": -1.748, "structure_is_from": "our own calculations"}], "energy_above_that_mixture_meV_per_atom": -2}, "notes_on_the_results": {"notes": ["Through its 3 Se, Th shares edges with 3 Th, and corners with 9 Th (Th–Se–Th 88 to 180°). That count leaves out Al.", "The relaxed crystal is itself among the listed phases, one built by analogy with a form of Th₂Ni₂Se.", "No lower state came from starting with parallel spins."], "on_the_method": {"known_error": "On compounds with a large volume per atom in our tests, it missed measured formation enthalpies by 0.06 eV per atom and volumes by 1.7% on average. Its competing phases and elements may have used any of our builds. Put on one zero, their energies agreed within 0.13 meV per atom in nine of ten, but about one magnetic run in fifty ended in another state."}}, "run_times": {"relaxation_and_ground_state": ["The learned potential PET-MAD, first guess at the structure, which DFT may not use (5 atoms): 10 s on 4 vCPUs (AMD EPYC).", "Our DFT code, r²SCAN+rVV10 single point, 5 runs (5 atoms): from 8 s (256 k-points, light settings) to 13 s (864 k-points) on 4 vCPUs (Intel Xeon), summing to 52 s.", "Our DFT code, r²SCAN+rVV10 relaxation, 2 runs (5 atoms, 5 steps): 8 s (392 k-points) and 9 s (864 k-points) on 16 vCPUs (Intel Xeon).", "Our DFT code, r²SCAN+rVV10 single point with band energies (5 atoms, 400 k-points, bands at 229 k-points): 8 s on 16 vCPUs (Intel Xeon).", "Our DFT code, r²SCAN+rVV10 single point with density of states (5 atoms, 196 k-points, 1,568-point k-mesh for the density of states): 11 s on 4 vCPUs (Intel Xeon).", "Our DFT code, r²SCAN+rVV10+SOC single point with density of states (5 atoms, 196 k-points, 1,568-point k-mesh for the density of states): 13 s on 16 vCPUs (Intel Xeon).", "Together these used 15 vCPU-minutes."]}}